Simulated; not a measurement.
{"formula": "Li2SiO3", "space_group": "Cmc2_1", "property": "elastic stiffness", "method": {"name": "r²SCAN, from the stresses under strains of about 1% with the atoms relaxed, at 0 K", "program": "dft", "known_error": "In our tests of r²SCAN on semiconductors and insulators without moments, the bulk modulus was typically 6% from the measured one (167 crystals), and the shear modulus 4%, mostly too high (57)."}, "notes": ["The constants are the independent ones, in Voigt's notation, with x along a and y in the plane of a and b.", "The first three moduli are a polycrystal's, as Hill's means of Reuss's and Voigt's bounds, and they give the sound speeds and the Debye temperature. The hydrostatic bulk modulus is a single crystal's, in the limit of zero pressure. The minimum conductivity is Cahill's estimate of what vibrations alone would carry in the same solid fully disordered, at high temperature, and isn't the crystal's.", "An elastically stable crystal can still have unstable vibrations.", "The remaining notes are on the crystal's structure and ground state.", "The gap in r²SCAN is typically 20 to 30% too narrow, by our tests."], "values": {"bulk_modulus_GPa": 82.2, "shear_modulus_GPa": 55.2, "young_modulus_GPa": 135, "poisson_ratio": 0.23, "elastically_stable": true, "elastic_constants_GPa": {"C11": 159, "C12": 46.8, "C13": 47.4, "C22": 141, "C23": 47.1, "C33": 158, "C44": 76.1, "C55": 57.4, "C66": 42.0}, "density_g_per_cm3": 2.55, "hydrostatic_bulk_modulus_GPa": 82.1, "bulk_modulus_bounds_GPa": [82.1, 82.3], "shear_modulus_bounds_GPa": [54.1, 56.2], "universal_anisotropy_index": 0.2, "bulk_over_shear_modulus": 1.49, "young_moduli_along_x_y_z_GPa": [137, 120, 135], "linear_compressibilities_along_x_y_z_per_TPa": [3.8, 4.54, 3.84], "longitudinal_sound_speed_km_per_s": 7.81, "transverse_sound_speed_km_per_s": 4.65, "mean_sound_speed_km_per_s": 5.15, "debye_temperature_K": 717, "minimum_lattice_thermal_conductivity_W_per_m_K": 2.1}, "measured": ["Measured: density 2.52 g/cm³ (298 K).", "Measured: density 2.48 g/cm³."], "structure": {"cell": {"a": 9.353, "b": 5.364, "c": 4.665}, "sites": [["Li", "8b", 0.1741, 0.1562, 0], ["Si", "4a", 0, 0.3281, 0.4959], ["O", "4a", 0, 0.3845, 0.8503], ["O", "8b", 0.1452, 0.1901, 0.4128]], "relaxed_in": "r²SCAN", "starting_structure": "a measured one from the Crystallography Open Database"}, "ground_state": {"method": "r²SCAN", "program": "dft", "energy_above_hull_meV_per_atom": 0, "magnetic_order": "none"}, "run_times": {"this_property": ["r²SCAN relaxation in a fixed cell for the elastic constants, 7 runs (12 atoms, 160 k-points): from 10 s (2 steps) to 29 s (5 steps) on 4 vCPUs, summing to 2.5 min."]}}